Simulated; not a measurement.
{"formula": "NiBi4", "space_group": "P4/nbm", "property": "Bader charges", "method": {"name": "r²SCAN+rVV10, with Bader's analysis of the density", "program": "our DFT code", "known_error": "In our tests on over 100 crystals, our DFT code's and VASP's mean charges of an element differed by 0.01 e in the median, and by about 0.3 e at most, in perchlorates, where our DFT code's match a calculation with all the electrons."}, "notes": ["A Bader charge is not an oxidation state: in a salt it's usually smaller, and in an alloy it also counts how the atoms share the space.", "Our own script averages the atoms' charges, and gives any maximum of the density on a bond between two like atoms of a non-metal or metalloid to those atoms.", "Electrons between the atoms, as in an electride, count as an atom's unless the density has a maximum there.", "The values leave out spin–orbit coupling."], "structure": {"origin_choice": 2, "cell": {"a": 6.519, "c": 6.299}, "sites": [["Ni", "2a", 0.25, 0.25, 0], ["Bi", "8m", 0.0638, 0.9362, 0.2466]], "relaxed_in": "r²SCAN+rVV10", "starting_structure": "a calculated one, made by putting other elements into a structure from the Materials Project or the Crystallography Open Database and relaxing it with the learned potential PET-OMat"}, "values": {"mean_charges_e": {"Ni": -0.24, "Bi": 0.06}, "mean_basin_volumes_Å3": {"Ni": 15.1, "Bi": 29.7}}, "ground_state": {"method": "r²SCAN+rVV10", "program": "our DFT code", "energy_above_hull_meV_per_atom": 98, "magnetic_order": "none"}, "run_times": {"this_property": ["Our DFT code, r²SCAN+rVV10 single point with Bader charges (10 atoms, 320 k-points): 35 s on 4 vCPUs (AMD EPYC)."]}}